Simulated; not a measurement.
{"formula": "Cs2ZrBr5Cl", "space_group": "I4mm", "property": "band gap", "method": {"name": "HSE06, without phonons or spin–orbit coupling, but for the values that name the coupling", "program": "dft", "known_error": "In our tests on 150 semiconductors to which it gave 1 to 4 eV, HSE06 missed the measured gap by 0.3 eV on average, and was up to about 1 eV too narrow in ionic ones."}, "notes": ["In our tests on 16 gaps under 4 eV, HSE06 with the coupling was 0.2 eV narrower than measured on average, and it can be 1 eV narrower in an ionic crystal.", "Coordinates of k are in the reciprocal axes of the conventional cell."], "values": {"band_gap_eV": 3.83, "gap_type": "indirect, but nearly direct", "valence_top_at": "Γ", "conduction_bottom_at": "zone-boundary point k = (0, 0, 1)", "least_direct_gap_eV": 3.85, "least_direct_gap_at": "Γ", "band_gap_with_spin_orbit_eV": 3.75}, "structure": {"cell": {"a": 7.586, "c": 10.707}, "sites": [["Cs", "4b", 0, 0.5, 0], ["Zr", "2a", 0, 0, 0.2479], ["Br", "2a", 0, 0, 0.4944], ["Br", "8c", 0.2456, 0.2456, 0.2503], ["Cl", "2a", 0, 0, 0.0181]], "relaxed_in": "r²SCAN+rVV10", "starting_structure": "a calculated one from the Alexandria database"}, "ground_state": {"method": "r²SCAN+rVV10", "program": "dft", "energy_above_hull_meV_per_atom": 2, "band_gap_eV": 3.07, "magnetic_order": "none"}, "notes_on_the_results": {"notes": ["The gap with spin–orbit coupling is HSE06's, less the 0.08 eV that the coupling takes from the gap in r²SCAN on this structure."]}, "run_times": {"this_property": ["HSE06 single point with band energies (9 atoms, 16 k-points, bands at 3 k-points): 14 s on 16 vCPUs (Intel Xeon).", "r²SCAN single point, 2 runs (9 atoms): 5 s (3×3×3 k-mesh) and 9 s (5×5×5 k-mesh) on 4 vCPUs.", "r²SCAN single point with band energies, 2 runs (9 atoms, 3×3×3 k-mesh): 8 s (bands at 19 k-points) and 11 s (bands at 38 k-points) on 4 vCPUs (AMD EPYC).", "r²SCAN+SOC single point with band energies (9 atoms, 3×3×3 k-mesh, with a search for the band edges over many further k-points): 20 s on 16 vCPUs (Intel Xeon).", "Together these used 11 vCPU-minutes.", "Of these, the runs added for a study of the band edges with spin–orbit coupling (methods run: r²SCAN, r²SCAN+SOC) used 7.5 vCPU-minutes.", "A calculation may also rest on runs that weren't added for it."]}}